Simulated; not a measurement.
{"formula": "La4Ag2S", "space_group": "C2/m", "property": "orbital make-up of the electronic states", "method": {"name": "r²SCAN, with Löwdin's projections of the states", "program": "our DFT code", "known_error": "In our tests on 61 crystals, our DFT code and VASP agreed within 0.05 eV on a centre and 1 point on a share nine times in ten, but another choice of orbitals often changes a share by 10 to 60% of itself, and typically moves a centre by 0.1 eV, or by 0.3 for an early metal's d and 0.7 for a metal's p."}, "notes": ["Our DFT code projects the states on free atoms' orbitals, made orthogonal by Löwdin's method, and our own script averages over energy, so counts and shares are approximate."], "caution": "The crystal's structure or ground state is in some doubt; see the notes after the results.", "values": {"filled_shells": null, "shares_at_the_fermi_level_percent": null}, "structure": {"cell": {"a": 13.794, "b": 4.179, "c": 8.94, "beta": 124.86}, "sites": [["La", "4i", 0.0948, 0, 0.3871], ["La", "4i", 0.3351, 0, 0.9251], ["Ag", "4i", 0.3827, 0, 0.3244], ["S", "2a", 0, 0, 0]], "relaxed_in": "r²SCAN", "starting_structure": "a calculated one from the Alexandria database"}, "ground_state": {"method": "r²SCAN", "program": "our DFT code", "energy_above_hull_meV_per_atom": 45, "magnetic_order": "ferromagnetic", "kind_of_order_is_decided_in_this_method": false}, "notes_on_the_results": {"notes": ["A run for this analysis departs from the ground state's: a moment differs by 0.35 μB. So one of the two isn't converged, or they are in different states. For that reason its figures, which follow, don't count as the crystal's values. Filled states per atom, of the shells that this analysis covers, with their centre, and in brackets their mean energies around the 10% and the 90% mark: La 5d, 2.2 electrons at −1.56 eV (−4.92 to −0.19); La 4f, 0.1 electrons at −1.85 eV (−4.92 to −0.12); Ag 4d, 9.7 electrons at −5.13 eV (−5.52 to −4.75); S 3p, 4.4 electrons at −4.48 eV (−4.91 to −3.66). Energies are from the Fermi level, and states are counted down to −12 eV, or −17 for La 5d and S 3p. A shell may have gaps between its marks, and a little weight in a distant band can pull either one far out. The d shell of La is wide enough to take in part of its neighbours' states, so its count can be too high. The f shell of La is empty in the free atom, so what is counted in it is mixed in from other states, and depends much on the projection.", "A run for this analysis departs from the ground state's: a moment differs by 0.35 μB. So one of the two isn't converged, or they are in different states. For that reason its figures, which follow, don't count as the crystal's values. States at the Fermi level, per eV and per atom of each element: La 5d 1.047, La 4f 0.103, Ag 4d 0.041 and S 3p 0.046. So the states there are 73% La 5d, 7% La 4f, 1% Ag 4d, 1% S 3p and 17% in other orbitals. The d shell of La is wide enough to take in part of its neighbours' states, so its share can be too high. The f shell of La is empty in the free atom, so its share depends much on the projection. All the states, of both spins, per eV and atom: 0.816 at the Fermi level. Below it they average 0.925 over 0.3 eV and 0.741 over 1.5 eV, and above it 0.881 and 1.222. Within 1.5 eV of the Fermi level, and averaged over about 0.1 eV, that density is highest (2.26) at the upper end of that range. It is lowest (0.10) at the lower end of that range.", "The remaining notes are on the crystal's structure and ground state.", "The magnetic order is undecided, since a rougher run with opposed spins, which are slight within the atomic spheres, ended near or below parallel spins and wasn't followed up. DFT often gives a metal weak moments that the real one lacks, so this one's may not be real."]}, "run_times": {"this_property": ["Our DFT code, r²SCAN single point with density of states, 4 runs (7 atoms, 17×17×17 k-mesh for the density of states, spin-polarised): from 4.2 min (9×9×9 k-mesh) to 9.1 min (14×14×14 k-mesh) on 16 vCPUs (AMD EPYC), summing to 23 min."]}}